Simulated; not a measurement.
{"formula": "PdH6C4O4", "space_group": "P2_1/m", "property": "band gap under pressure", "method": {"name": "r²SCAN+rVV10, from cells of slightly less and more volume with the shape and atoms relaxed, at 0 K", "program": "dft", "known_error": "In our tests of r²SCAN on nine mostly stiff crystals without moments, the gap's dE/d ln V was on average 1.0 eV from the measured one and its dE/dP 7 meV per GPa, though a soft crystal's error per GPa can be many times that."}, "notes": ["Its molecules, chains or layers are only weakly bound to one another, so the modulus, and any slope per GPa, is rough."], "caution": "Some of these results are doubtful; see the notes after them.", "values": {"gap_slope_with_pressure_meV_per_GPa": -113, "gap_slope_with_log_volume_eV": 1.1, "least_direct_gap_slope_with_log_volume_eV": 1.16, "hydrostatic_bulk_modulus_GPa": 9.8}, "structure": {"cell": {"a": 7.353, "b": 5.775, "c": 7.705, "beta": 97.21}, "sites": [["Pd", "2a", 0, 0, 0], ["H", "2e", 0.3534, 0.25, 0.5805], ["H", "2e", 0.543, 0.25, 0.3552], ["H", "4f", 0.1707, 0.0954, 0.46], ["H", "4f", 0.3989, 0.5965, 0.8287], ["C", "2e", 0.1132, 0.25, 0.7005], ["C", "2e", 0.2057, 0.25, 0.5377], ["C", "2e", 0.3344, 0.25, 0.1377], ["C", "2e", 0.5327, 0.25, 0.2124], ["O", "4f", 0.0814, 0.0539, 0.7634], ["O", "4f", 0.2595, 0.0538, 0.1099]], "relaxed_in": "r²SCAN+rVV10", "starting_structure": "a measured one from the Crystallography Open Database"}, "ground_state": {"method": "r²SCAN+rVV10", "program": "dft", "energy_above_hull_meV_per_atom": 184, "band_gap_eV": 0.89, "magnetic_order": "none"}, "notes_on_the_results": {"notes": ["With 2% less and more volume (steps of 0.02 in ln V), and the shape and atoms relaxed, the pressure changes by +0.21 and −0.18 GPa, which is a bulk modulus of 9.8 GPa. Each 1% of volume changes a by 0.14%, b by 0.21% and c by 0.58%, and the angles too.", "The r²SCAN+rVV10 gap changes by −22 meV when squeezed and by +22 meV when stretched, so dE/d ln V is 1.10 eV and dE/dP is −112.5 meV per GPa.", "The least direct gap changes by −23 meV when squeezed and by +23 meV when stretched, so its dE/d ln V is 1.16 eV and its dE/dP is −118.6 meV per GPa.", "Its elastic constants didn't settle whether the structure is mechanically stable, and these results are for it with its symmetry kept.", "The remaining notes are on the crystal's structure and ground state.", "Its volume ends 6% smaller than in the measured structure from which it began. The calculation leaves out thermal and zero-point expansion.", "In our tests on compounds of Rh, Ir, Pd, Pt or Au with oxygen or a halogen, so narrow a gap in r²SCAN+rVV10 was typically 45 to 65% narrower than HSE06's, which may itself be too wide."]}, "run_times": {"this_property": ["r²SCAN+rVV10 relaxation in a fixed cell, 9 runs (30 atoms, 120 k-points): from 14 s (1 step) to 36 s (6 steps) on 16 vCPUs (AMD EPYC), summing to 3.8 min.", "r²SCAN+rVV10 single point with band energies, 3 runs (30 atoms, 72 k-points): from 8 s (bands at 50 k-points) to 16 s (bands at 57 k-points) on 16 vCPUs (AMD EPYC), summing to 38 s.", "Together these used 71 vCPU-minutes."]}}